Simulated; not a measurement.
{"formula": "NaAlTe2", "space_group": "I4/mcm", "property": "phonon spectrum", "method": {"name": "harmonic phonons by finite displacements in r²SCAN+rVV10", "program": "The DFT code for the forces and phonopy 4.13 for the interpolation, with our own scripts for the force constants and sums", "known_error": "In our tests of r²SCAN on insulators without moments, the highest optical frequency at Γ, without any longitudinal shift, was typically 1.3% from the measured one (91 crystals) and the entropy at 298 K 1.2% (62), with nine in ten within about 6 and 4%, but one soft polar mode was 30% too low."}, "notes": ["The force constants are from frozen waves at 4 distinct wavevectors, on a superlattice that is at least 13 Å across.", "The LO–TO splitting is from Born charges and ε∞ found by perturbation theory with r²SCAN.", "The sums over the modes are given whether or not the crystal survives to each temperature, and leave out anharmonicity and thermal expansion.", "An instability between the calculated wavevectors could be missed, as could a weak one to a uniform strain.", "The Debye temperature is that of a Debye spectrum with the same mean frequency, and can lie far from the usual one, which rests on the sound waves.", "A negative frequency is an imaginary one.", "Wavevectors q are in the reciprocal axes of the conventional cell. After ≡ comes the shortest equivalent one.", "The values leave out spin–orbit coupling.", "The remaining notes are on the crystal's structure and ground state.", "The gap in r²SCAN+rVV10 is typically 20 to 30% too narrow, by our tests."], "caution": "Some of these results are doubtful; see the notes after them.", "structure": {"cell": {"a": 8.2, "c": 6.823}, "sites": [["Na", "4a", 0, 0, 0.25], ["Al", "4b", 0, 0.5, 0.25], ["Te", "8h", 0.1738, 0.6738, 0]], "relaxed_in": "r²SCAN+rVV10", "starting_structure": "a calculated one from the Materials Project"}, "values": {"has_imaginary_modes": false, "highest_frequency_cm-1": 369, "optical_frequencies_at_gamma_cm-1": [62, 65, 67, 67, 67, 76, 76, 86, 86, 103, 103, 116, 120, 147, 151, 258, 258, 287, 304, 304, 346], "frequencies_at_zone_boundary_cm-1": {"q = (1/2, 1/2, 0)": [30, 42, 44, 55, 64, 66, 66, 72, 74, 80, 88, 90, 98, 113, 122, 127, 148, 156, 258, 259, 287, 308, 324, 357], "q = (0, 0, 1) ≡ (1, 0, 0)": [35, 60, 60, 62, 62, 62, 62, 75, 75, 79, 79, 86, 100, 100, 110, 131, 149, 163, 260, 260, 286, 331, 331, 369], "q = (1/2, 0, 1/2)": [44, 44, 59, 59, 66, 66, 75, 75, 86, 86, 89, 89, 98, 98, 120, 120, 141, 141, 261, 261, 317, 317, 332, 332]}, "dispersion_cm-1": {"(ζ, 0, 0)": {"ζ = 0": [0, 0, 0, 62, 65, 67, 67, 67, 76, 82, 86, 86, 103, 116, 120, 131, 147, 151, 258, 258, 287, 304, 326, 346], "ζ = 1/4*": [17, 18, 26, 62, 64, 67, 68, 69, 79, 81, 82, 86, 99, 117, 123, 127, 147, 153, 258, 258, 287, 307, 325, 349], "ζ = 1/2*": [31, 34, 47, 59, 63, 66, 71, 74, 76, 79, 83, 84, 93, 116, 117, 128, 148, 157, 259, 259, 287, 315, 325, 357], "ζ = 3/4*": [35, 48, 60, 60, 62, 63, 72, 75, 77, 78, 78, 83, 97, 105, 113, 130, 149, 161, 259, 259, 287, 326, 329, 365], "ζ = 1": [35, 60, 60, 62, 62, 62, 62, 75, 75, 79, 79, 86, 100, 100, 110, 131, 149, 163, 260, 260, 286, 331, 331, 369]}, "(ζ, ζ, 0)": {"ζ = 0": [0, 0, 0, 62, 65, 67, 67, 67, 76, 82, 86, 86, 103, 116, 120, 131, 147, 151, 258, 258, 287, 304, 326, 346], "ζ = 1/8*": [-6, 13, 23, 62, 65, 66, 67, 68, 78, 82, 83, 87, 103, 116, 122, 130, 147, 152, 258, 258, 287, 304, 326, 348], "ζ = 1/4*": [8, 25, 44, 60, 62, 66, 67, 69, 78, 81, 82, 87, 101, 115, 125, 127, 147, 154, 258, 259, 287, 306, 325, 351], "ζ = 3/8*": [22, 36, 51, 59, 60, 65, 66, 71, 74, 80, 87, 88, 99, 113, 124, 126, 148, 156, 258, 259, 287, 307, 324, 355], "ζ = 1/2": [30, 42, 44, 55, 64, 66, 66, 72, 74, 80, 88, 90, 98, 113, 122, 127, 148, 156, 258, 259, 287, 308, 324, 357]}, "(0, 0, ζ)": {"ζ = 0": [0, 0, 0, 65, 67, 67, 67, 76, 76, 79, 86, 86, 103, 103, 116, 120, 147, 151, 258, 258, 304, 304, 334, 346], "ζ = 1/4*": [18, 18, 50, 63, 69, 70, 70, 74, 74, 85, 85, 92, 95, 102, 102, 135, 142, 144, 260, 260, 309, 309, 337, 339], "ζ = 1/2*": [31, 31, 56, 61, 61, 67, 74, 81, 81, 88, 89, 89, 98, 98, 115, 126, 138, 144, 262, 262, 320, 320, 320, 347], "ζ = 3/4*": [43, 48, 48, 58, 59, 59, 80, 81, 81, 82, 89, 89, 96, 96, 107, 131, 148, 153, 261, 261, 298, 328, 328, 361], "ζ = 1": [35, 60, 60, 62, 62, 62, 62, 75, 75, 79, 79, 86, 100, 100, 110, 131, 149, 163, 260, 260, 286, 331, 331, 369]}}, "density_of_states": {"bin_width_cm-1": 20, "percent_of_modes": [1, 4, 10, 22, 18, 7, 6, 7, 0, 0, 0, 0, 4, 4, 2, 6, 6, 3, 0]}, "mean_frequency_cm-1": 140, "mean_frequency_by_element_cm-1": {"Na": 93, "Al": 275, "Te": 95}, "debye_temperature_of_the_mean_frequency_K": 268, "widest_gap_cm-1": 95, "branch_groups": [{"branches": 18, "range_cm-1": [0, 163], "kinetic_energy_percent": {"Te": 63, "Na": 33}}, {"branches": 2, "range_cm-1": [258, 262], "kinetic_energy_percent": {"Al": 89, "Te": 11}}, {"branches": 4, "range_cm-1": [286, 369], "kinetic_energy_percent": {"Al": 88, "Te": 11}}], "zero_point_energy_meV_per_atom": 26.0, "vibrational_free_energy_meV_per_atom": {"50 K": 25, "100 K": 18, "200 K": -9, "298 K": -46, "600 K": -205, "1000 K": -475}, "vibrational_entropy_J_per_K_mol_atoms": {"50 K": 7.7, "100 K": 18.0, "200 K": 32.2, "298 K": 41.4, "600 K": 58.3, "1000 K": 70.9}, "isochoric_heat_capacity_J_per_K_mol_atoms": {"50 K": 11.7, "100 K": 17.9, "200 K": 22.3, "298 K": 23.6, "600 K": 24.6, "1000 K": 24.8}, "isochoric_specific_heat_at_298_K_J_per_g_K": 0.31, "mean_on_site_force_constant_N_per_m": {"Na": 13, "Al": 131, "Te": 95}, "rms_displacement_along_one_axis_at_298_K_Å": null, "rms_displacement_along_one_axis_at_0_K_Å": null, "rms_displacement_by_axis_at_298_K_Å": null}, "ground_state": {"method": "r²SCAN+rVV10", "program": "dft", "energy_above_hull_meV_per_atom": 0, "magnetic_order": "none"}, "notes_on_the_results": {"notes": ["No mode is imaginary at the wavevectors that were calculated. Between them the interpolation dips to 5i cm⁻¹ in a few modes, which is probably its own error. Calculated directly at q = (1/6, 1/6, 0), where it gave 5i, the lowest mode is 6 cm⁻¹.", "The optical frequencies at Γ are without the shift of the longitudinal modes, which takes none above the highest.", "The zone's boundary is listed only where a wave doubles the cell. The softest mode there has 91% of its kinetic energy on Te, and moves the atoms mostly perpendicular to c.", "The displacements are unsettled and may be far off, and the sums at 50 to 200 K are less sure than the rest, since they rest on the longest waves, which the interpolation makes too soft.", "The dispersion's lines are in the reciprocal axes of the conventional cell, and run from Γ up to the wave that doubles the primitive cell. A point with * is interpolated, which is least sure for the lowest branches, and can make a real mode imaginary. At ζ = 0 the longitudinal modes have their shift for that direction. Here the interpolation may well make the lowest modes too soft."]}, "run_times": {"this_property": ["r²SCAN+rVV10 single point, 25 runs: from 8 s (8 atoms, 128 k-points) to 3.4 min (48 atoms, 25 k-points) on 4 vCPUs, summing to 24 min.", "r²SCAN DFPT permittivity and Born charges with their ground state (8 atoms, 4×4×4 k-mesh, further k-points of its own for the field's response): 52 s on 4 vCPUs (Intel Xeon 6975P-C).", "phonopy, phonon spectrum and thermal properties from given force constants (8 atoms): 3 s on 4 vCPUs (AMD EPYC).", "phonopy, phonon density of states from given force constants (8 atoms): 2 s on 4 vCPUs (Intel Xeon).", "phonopy, phonon dispersion from given force constants (8 atoms): 2 s on 4 vCPUs (Intel Xeon).", "Together these used 1.7 vCPU-hours."]}}